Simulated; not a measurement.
{"formula": "RuAl3", "space_group": "Cmcm", "property": "orbital make-up of the electronic states", "method": {"name": "r²SCAN, with Löwdin's projections of the states", "program": "our DFT code", "known_error": "In our tests on 61 crystals, our DFT code and VASP agreed within 0.05 eV on a centre and 1 point on a share nine times in ten, but another choice of orbitals often changes a share by 10 to 60% of itself, and typically moves a centre by 0.1 eV, or by 0.3 for an early metal's d and 0.7 for a metal's p."}, "notes": ["Our DFT code projects the states on free atoms' orbitals, made orthogonal by Löwdin's method, and our own script averages over energy, so counts and shares are approximate.", "A shell's centre is the mean energy of the middle 80% of its filled states, over all its element's atoms, and its marks are the means around their 10% and 90% points. Its count includes its share of the bonds, so a formally empty shell has one too.", "Energies are from the Fermi level, and states are counted down to −12 eV, or −17 for Al 3p. A shell may have gaps between its marks, so its centre is a mean and needn't be a level. Weight in a distant band can pull a mark far out, and the centre too.", "Densities of states are of both spins, and are converged to about 5%, except beside narrow peaks and in dips. Those at the Fermi level are averaged over about 0.1 eV, so beside a steep edge they take in its tail.", "The rest of the states lies in shells that aren't named, such as most elements' outer s, or in no orbital, as between the atoms. Most metals' empty p shells aren't projected on, so their neighbours' counts and shares take in part of that weight."], "caution": "The crystal's structure or ground state is in some doubt; see the notes after the results.", "values": {"filled_shells": {"Ru 4d": {"electrons_per_atom": 7.7, "centre_eV": -2.63, "lower_mark_eV": -4.9, "upper_mark_eV": -1.1}, "Al 3p": {"electrons_per_atom": 2.0, "centre_eV": -3.98, "lower_mark_eV": -8.1, "upper_mark_eV": -0.9}}, "states_at_the_fermi_level_per_eV_per_atom": 0.36, "mean_states_per_eV_per_atom_in_ranges_from_the_fermi_level": {"−1.5 to 0 eV": 0.51, "−0.3 to 0 eV": 0.33, "0 to 0.3 eV": 0.35, "0 to 1.5 eV": 0.26}, "shares_at_the_fermi_level_percent": {"Al 3p": 51, "Ru 4d": 36, "the rest": 13}, "states_at_the_fermi_level_per_eV_per_atom_of_its_element": {"Ru 4d": 0.52, "Al 3p": 0.24}}, "structure": {"cell": {"a": 3.06, "b": 9.415, "c": 8.31}, "sites": [["Ru", "4c", 0, 0.2421, 0.25], ["Al", "4c", 0, 0.9616, 0.25], ["Al", "8f", 0, 0.361, 0.5375]], "relaxed_in": "r²SCAN", "starting_structure": "a calculated one from the Alexandria database"}, "ground_state": {"method": "r²SCAN", "program": "our DFT code", "energy_above_hull_meV_per_atom": 80, "magnetic_order": "none"}, "notes_on_the_results": {"notes": ["Within 1.5 eV of the Fermi level the density of states, per eV and atom and averaged over about 0.1 eV, is highest (1.09) at −1.25 eV. Within 1.5 eV of the Fermi level it is lowest (0.19) at the upper end of that range.", "The remaining notes are on the crystal's structure and ground state.", "Learned potentials relaxed some other structures of this formula and put them higher, and DFT didn't calculate them, so one may still be lower."]}, "run_times": {"this_property": ["Our DFT code, r²SCAN single point with density of states (8 atoms, 720 k-points, 3,872-point k-mesh for the density of states): 16 s on 16 vCPUs (AMD EPYC)."]}}